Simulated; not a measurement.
{"material": "amorphous SiO₂/largely crystalline HfO₂ with an oxide layer of Be", "family": "dipole layers between amorphous silica and largely crystalline hafnia", "design": {"dopant": "Be", "codopant": null, "share": 50}, "added_cations_1e14_per_cm2": {"Be": 7.26}, "method": "Learned potentials made this structure. NEP89 quenched the two films, and PET-MAD relaxed them, and then, with every mass set to 25 u, melted the middle of the stack at 5000 K, held it at 3200 K for 4.5 ps, cooled it to 1400 K in 9 ps and then to 100 K, and relaxed it. r²SCAN at 500 eV (PAW, Γ point, dipole correction) then relaxed it for up to 12 steps, towards 0.12 eV/Å. Atoms tagged 0 stayed where the potentials put them, and those tagged 2 moved as one body. The undoped stacks' and crystalline oxides' values were calculated beforehand in the DFT code, with the same PAW files. A threshold shift is the vacuum step of a blank, which is the same stack with a layer of HfO₂, less this stack's.", "check_against_measurements": "This method missed its check: for six elements, differences between mean shifts were 0.32 V off, where 0.25 was allowed and predicting no change gives 0.44. That supports a large change's direction, and not its size. The other quantities are unchecked. No measured shift was compared for Be.", "limits": "There is no silicon channel, gate metal or fixed charge, and the layer was put at the interface by hand. The potentials have no explicit long-range electrostatics. PET-MAD's energies favour large dipoles more than r²SCAN's do, so it probably exaggerates differences between layers. The slab's free faces can set its gap. The melt's height is fixed by an assumed volume for each oxide, which the added thickness mostly repeats.", "note": "This is one small glass. Its step scatters from glass to glass by 0.6 to 1.2 V, depending on the layer, so only the mean of many is a prediction. A state's shares are as the DFT code divides it among the atoms, and another division would give other shares.", "zero_of_the_shifts": "The blank only adds HfO₂ to HfO₂, which should shift nothing, yet its vacuum step lies 0.26 ± 0.05 V from that of the stack with no layer, for an unknown cause. So the zero of these shifts is unsure by about that much, and those from the blank were mostly more negative than the measured ones.", "threshold_shift_of_all_cells_V": {"mean": 0.151, "standard_error": 0.078, "cells": 127, "mean_from_the_stack_with_no_layer": 0.411}, "r2SCAN": {"vacuum_step_hafnia_less_silica_eV": -2.42, "slab_gap_eV": 3.692, "highest_filled_state_shares": {"O": 0.93, "Si": 0.04, "Hf": 0.0, "Be": 0.02}, "lowest_empty_state_shares": {"O": 0.4, "Si": 0.0, "Hf": 0.59, "Be": 0.0}, "threshold_shift_V": 0.812, "largest_force_left_eV_per_angstrom": 0.112, "dopants": {"Be": {"effective_coordination_number": 3.22, "oxygen_bond_angstrom": 1.588, "share_of_its_oxygens_on_Si": 0.32, "share_of_its_oxygens_on_Hf": 0.74}}, "Si_O_Si_bridges": 43, "oxygens_on_one_Si": 10, "O_O_bonds": 0}, "structure_from_the_learned_potentials": {"cell_angstrom": [10.5, 10.5, 28.0], "elements": "O O O Si O Si O Si O O O Si Si O Si O Si O O Si O O O Si Si O O O Si Si O Si O Si O Si O Si O Si O O Si O Si O O O O Si O O O O O O O O O O Si O Si O Si O O O O O Si O Hf Hf O Hf O O O O O O Hf O Hf Hf O Hf O Hf O O O O O Hf Hf Hf O O Hf O Hf O O O O Hf Hf O O O Hf O O O Hf O O Hf O O O Hf O O O O O O Hf O Hf O O O Hf O O Hf O O Hf O O Be Be O Be Be O Be O O O Be Be Be O O", "tags": "1110100110100011111010010000001110010101011001001011010100111100100011102221121221221211112211121112121211212121221211222122212121112122121212211111111111111111", "positions_angstrom": [[2.548, 5.806, 10.183], [3.947, 1.748, 11.857], [4.829, 0.12, 10.075], [3.048, 6.274, 8.718], [5.645, 5.477, 9.798], [3.704, 4.766, 6.252], [3.866, 1.414, 7.763], [3.745, 0.245, 11.258], [8.733, 7.854, 11.032], [5.513, 8.206, 5.638], [7.219, 8.37, 15.529], [8.765, 9.824, 6.57], [5.03, 0.634, 8.58], [2.208, 0.648, 5.814], [10.338, 7.601, 14.052], [3.995, 9.714, 12.499], [5.601, 7.028, 9.26], [7.023, 8.298, 12.975], [8.314, 1.514, 10.166], [8.962, 6.721, 6.762], [2.004, 6.122, 16.8], [8.94, 5.704, 8.041], [10.147, 10.12, 5.726], [2.358, 4.674, 11.339], [7.987, 1.631, 8.557], [7.657, 6.452, 5.791], [0.04, 3.918, 9.198], [5.44, 9.821, 7.688], [5.764, 9.775, 6.081], [8.961, 4.293, 8.838], [0.204, 8.311, 12.664], [7.251, 7.528, 11.612], [0.59, 1.364, 9.303], [3.611, 1.467, 6.162], [2.461, 5.691, 5.649], [4.406, 9.892, 14.089], [8.666, 0.412, 7.76], [8.939, 1.428, 11.661], [1.766, 6.825, 7.896], [1.119, 10.335, 9.388], [6.324, 6.992, 7.835], [8.068, 4.389, 10.154], [4.714, 3.123, 12.304], [6.371, 1.542, 8.63], [6.106, 6.777, 6.23], [8.113, 1.837, 13.056], [8.414, 3.063, 7.908], [5.112, 5.533, 5.826], [9.249, 10.362, 11.959], [1.471, 6.856, 6.287], [6.258, 7.954, 10.388], [0.187, 9.238, 10.106], [4.819, 0.511, 5.486], [4.972, 2.965, 13.892], [8.879, 8.308, 7.166], [6.087, 3.416, 11.486], [3.632, 4.993, 7.873], [3.628, 3.132, 5.84], [1.273, 4.967, 12.449], [10.239, 2.403, 11.552], [9.842, 8.946, 11.433], [2.382, 10.446, 10.425], [1.202, 9.896, 6.232], [1.726, 8.403, 5.753], [6.671, 4.783, 10.852], [1.096, 9.805, 7.837], [4.09, 7.516, 8.916], [7.354, 10.024, 5.754], [4.633, 2.647, 16.681], [2.05, 3.246, 10.58], [0.594, 2.734, 10.18], [10.402, 6.494, 6.02], [4.104, 9.471, 22.08], [9.361, 9.466, 22.092], [5.251, 0.718, 22.514], [2.902, 9.466, 18.44], [6.925, 4.156, 18.84], [0.325, 2.466, 20.696], [8.901, 6.782, 14.132], [5.576, 5.97, 20.695], [5.247, 4.221, 22.509], [6.976, 7.702, 18.859], [4.1, 5.968, 22.08], [8.107, 2.466, 20.509], [3.44, 2.454, 15.09], [1.442, 0.718, 20.978], [7.567, 3.104, 16.581], [0.501, 7.538, 16.888], [1.66, 4.1, 18.748], [8.346, 6.087, 18.286], [0.328, 9.468, 20.697], [8.102, 5.97, 20.509], [0.085, 1.236, 15.075], [2.165, 2.083, 16.735], [2.426, 4.244, 14.85], [1.437, 7.717, 20.974], [5.823, 4.248, 17.146], [3.196, 2.449, 18.384], [9.438, 7.968, 18.196], [2.811, 0.723, 22.453], [0.589, 0.783, 16.91], [0.004, 7.712, 22.508], [3.167, 6.036, 18.39], [5.246, 7.718, 22.511], [3.81, 4.424, 12.031], [1.711, 0.766, 18.873], [8.065, 0.718, 22.471], [5.563, 7.675, 16.486], [4.101, 2.468, 22.082], [4.257, 4.285, 18.566], [2.85, 5.965, 20.491], [4.198, 7.853, 18.066], [1.438, 4.216, 20.975], [2.856, 9.479, 20.492], [6.262, 9.748, 17.13], [5.582, 9.471, 20.701], [8.416, 2.569, 18.358], [9.647, 5.972, 16.679], [2.807, 4.219, 22.448], [9.359, 2.464, 22.092], [0.322, 5.965, 20.692], [1.574, 9.451, 16.978], [8.062, 7.719, 22.466], [6.692, 4.219, 20.991], [0.004, 4.215, 22.51], [10.342, 8.604, 15.326], [2.854, 2.466, 20.491], [6.916, 0.859, 18.866], [2.808, 7.72, 22.443], [4.229, 0.567, 18.368], [8.021, 9.453, 18.404], [9.436, 4.353, 18.795], [9.356, 5.964, 22.091], [9.971, 4.16, 14.562], [8.061, 4.217, 22.465], [8.111, 9.476, 20.51], [9.084, 2.438, 15.058], [0.008, 0.715, 22.512], [7.889, 0.696, 15.307], [6.696, 0.719, 20.995], [4.392, 5.718, 16.369], [5.581, 2.468, 20.702], [6.691, 7.719, 20.992], [10.149, 2.705, 17.211], [1.721, 7.653, 18.855], [0.243, 3.902, 18.087], [7.194, 0.846, 13.938], [5.929, 10.49, 14.225], [5.695, 0.376, 18.021], [6.902, 9.976, 15.549], [3.386, 0.515, 14.683], [1.057, 4.823, 13.966], [7.033, 5.934, 11.923], [9.338, 0.457, 17.989], [6.848, 6.001, 16.874], [7.682, 7.757, 14.21], [9.679, 5.604, 15.101], [2.916, 5.402, 15.733], [4.431, 8.548, 15.053], [0.742, 6.362, 14.61]]}, "structure_after_r2SCAN": {"cell_angstrom": [10.5, 10.5, 28.0], "elements": "O O O Si O Si O Si O O O Si Si O Si O Si O O Si O O O Si Si O O O Si Si O Si O Si O Si O Si O Si O O Si O Si O O O O Si O O O O O O O O O O Si O Si O Si O O O O O Si O Hf Hf O Hf O O O O O O Hf O Hf Hf O Hf O Hf O O O O O Hf Hf Hf O O Hf O Hf O O O O Hf Hf O O O Hf O O O Hf O O Hf O O O Hf O O O O O O Hf O Hf O O O Hf O O Hf O O Hf O O Be Be O Be Be O Be O O O Be Be Be O O", "tags": "1110100110100011111010010000001110010101011001001011010100111100100011102221121221221211112211121112121211212121221211222122212121112122121212211111111111111111", "positions_angstrom": [[2.562, 5.844, 10.185], [3.917, 1.792, 11.801], [4.764, 0.117, 10.061], [3.048, 6.274, 8.718], [5.666, 5.491, 9.771], [3.704, 4.766, 6.252], [3.866, 1.414, 7.763], [3.671, 0.279, 11.226], [8.636, 7.948, 11.18], [5.513, 8.206, 5.638], [7.393, 8.844, 15.548], [8.765, 9.824, 6.57], [5.03, 0.634, 8.58], [2.208, 0.648, 5.814], [10.448, 7.907, 13.912], [3.92, 9.818, 12.513], [5.6, 7.045, 9.256], [6.812, 8.242, 13.08], [8.346, 1.57, 10.146], [8.962, 6.721, 6.762], [2.084, 6.626, 16.588], [8.94, 5.704, 8.041], [10.147, 10.12, 5.726], [2.374, 4.688, 11.292], [7.987, 1.631, 8.557], [7.657, 6.452, 5.791], [0.04, 3.918, 9.198], [5.44, 9.821, 7.688], [5.764, 9.775, 6.081], [8.961, 4.293, 8.838], [0.284, 8.554, 12.495], [7.15, 7.533, 11.703], [0.672, 1.44, 9.178], [3.611, 1.467, 6.162], [2.461, 5.691, 5.649], [4.435, 10.159, 14.032], [8.666, 0.412, 7.76], [8.951, 1.532, 11.635], [1.766, 6.825, 7.896], [1.066, 10.388, 9.349], [6.324, 6.992, 7.835], [8.116, 4.424, 10.18], [4.744, 3.142, 12.185], [6.371, 1.542, 8.63], [6.106, 6.777, 6.23], [8.125, 2.15, 12.942], [8.414, 3.063, 7.908], [5.112, 5.533, 5.826], [9.077, 10.464, 12.044], [1.471, 6.856, 6.287], [6.212, 7.951, 10.431], [-0.066, 9.47, 10.027], [4.819, 0.511, 5.486], [5.125, 3.039, 13.761], [8.879, 8.308, 7.166], [6.08, 3.398, 11.324], [3.632, 4.993, 7.873], [3.628, 3.132, 5.84], [1.254, 4.975, 12.359], [10.345, 2.351, 11.504], [9.717, 9.108, 11.401], [2.287, 10.423, 10.448], [1.202, 9.896, 6.232], [1.726, 8.403, 5.753], [6.691, 4.803, 10.813], [1.096, 9.805, 7.837], [4.09, 7.516, 8.916], [7.354, 10.024, 5.754], [4.668, 3.08, 16.516], [2.108, 3.27, 10.515], [0.654, 2.748, 10.123], [10.402, 6.494, 6.02], [4.102, 9.956, 21.863], [9.359, 9.951, 21.876], [5.249, 1.202, 22.297], [2.961, 9.95, 18.24], [6.936, 4.625, 18.648], [0.322, 2.95, 20.479], [8.986, 7.15, 14.094], [5.574, 6.454, 20.478], [5.245, 4.705, 22.293], [6.946, 8.161, 18.589], [4.098, 6.452, 21.863], [8.105, 2.951, 20.292], [3.499, 2.798, 14.929], [1.44, 1.202, 20.761], [7.598, 3.578, 16.398], [0.567, 8.003, 16.784], [1.661, 4.591, 18.525], [8.403, 6.522, 18.093], [0.325, 9.952, 20.48], [8.1, 6.454, 20.292], [0.044, 1.604, 14.908], [2.195, 2.502, 16.53], [2.541, 4.633, 14.739], [1.434, 8.201, 20.757], [5.859, 4.688, 16.956], [3.198, 2.93, 18.185], [9.439, 8.416, 18.02], [2.808, 1.207, 22.236], [0.605, 1.233, 16.742], [0.002, 8.197, 22.291], [3.205, 6.483, 18.197], [5.244, 8.203, 22.294], [3.812, 4.439, 12.019], [1.718, 1.242, 18.68], [8.063, 1.203, 22.254], [5.674, 8.102, 16.465], [4.099, 2.952, 21.865], [4.281, 4.737, 18.401], [2.848, 6.449, 20.274], [4.226, 8.303, 17.968], [1.436, 4.7, 20.758], [2.853, 9.963, 20.276], [6.195, 10.227, 16.964], [5.58, 9.955, 20.484], [8.437, 3.017, 18.16], [9.801, 6.35, 16.579], [2.805, 4.704, 22.232], [9.356, 2.948, 21.875], [0.32, 6.45, 20.475], [1.608, 9.922, 16.817], [8.059, 8.203, 22.249], [6.69, 4.703, 20.774], [0.002, 4.699, 22.293], [10.512, 8.959, 15.139], [2.852, 2.95, 20.275], [6.925, 1.347, 18.65], [2.806, 8.204, 22.226], [4.241, 1.066, 18.219], [8.017, 9.916, 18.145], [9.445, 4.796, 18.638], [9.354, 6.449, 21.874], [10.018, 4.518, 14.48], [8.058, 4.702, 22.248], [8.108, 9.96, 20.293], [9.064, 2.824, 14.858], [0.006, 1.2, 22.296], [7.785, 1.178, 15.237], [6.694, 1.204, 20.778], [4.457, 6.162, 16.239], [5.579, 2.953, 20.485], [6.689, 8.204, 20.775], [10.186, 3.14, 17.063], [1.732, 8.128, 18.659], [0.236, 4.402, 17.864], [7.103, 1.287, 13.851], [5.976, 10.736, 14.036], [5.694, 0.903, 17.81], [6.897, 10.387, 15.417], [3.47, 0.826, 14.641], [1.118, 5.095, 13.866], [7.007, 5.915, 11.943], [9.348, 0.894, 17.804], [6.947, 6.41, 16.654], [7.73, 8.057, 14.252], [9.808, 5.97, 14.999], [2.994, 5.86, 15.551], [4.499, 8.877, 15.05], [0.833, 6.643, 14.393]]}, "run_times": ["melt and quench of 2 cells with the learned potential PET-MAD, 64 runs (160 atoms): 2,552 to 5,423 s each on 4 vCPUs (AMD EPYC, Intel Xeon).", "r²SCAN relaxation, 127 runs (160 atoms): 100 to 763 s each on 16 vCPUs (AMD EPYC, Intel Xeon).", "HSE06 single point, 4 runs (160 atoms): 381 to 795 s each on 16 vCPUs (AMD EPYC, Intel Xeon)."]}